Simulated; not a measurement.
{"formula": "Mg3Ni2IrIn3", "space_group": "P-62m", "property": "relaxed structure and formation energy", "method": {"name": "r²SCAN", "program": "dft", "known_error": "On alloys and other crystals with few anions or none in our tests, it missed measured formation enthalpies by 0.05 eV per atom and volumes by 1.5% on average. Its competing phases and elements may have used any of our builds. Put on one zero, their energies agreed within 0.13 meV per atom in nine of ten, but about one magnetic run in fifty ended in another state."}, "notes": ["A learned potential took the relaxation's first steps, and DFT finished it. No distortion of lower symmetry was looked for, except any that an order of spins or orbitals brings, so the crystal may be unstable against one.", "The values with spin–orbit coupling rest on a further run, with no atom moved. All the others leave it out.", "The hull is built from a list of measured and predicted phases of these elements, in the same method. Most of those were relaxed by a learned potential and then loosely by DFT, which in a few left the potential's cell as it was.", "In our tests the cohesive energies of 22 transition metals missed by 0.4 eV per atom on average, and a compound carries its elements' errors in proportion.", "The states at the Fermi level are averaged over about 0.1 eV.", "The formation energy is relative to hcp Mg, ferromagnetic fcc Ni, fcc Ir and tetragonal In.", "Our list of phases has no other structure of this formula, so none was compared."], "structure": {"cell": {"a": 7.534, "c": 3.12}, "sites": [["Mg", "3f", 0.2808, 0, 0], ["Ni", "2c", "1/3", "2/3", 0], ["Ir", "1b", 0, 0, 0.5], ["In", "3g", 0.6198, 0, 0.5]], "relaxed_in": "r²SCAN", "before_relaxation": {"source": "a calculated one from the Alexandria database", "space_group": "P-62m", "cell": {"a": 7.569, "c": 3.197}, "sites": [["Mg", "3f", 0.2799, 0, 0], ["Ni", "2c", "1/3", "2/3", 0], ["Ir", "1b", 0, 0, 0.5], ["In", "3g", 0.6186, 0, 0.5]]}}, "values": {"formation_energy_eV_per_atom": -0.187, "energy_above_hull_meV_per_atom": 104, "cohesive_energy_eV_per_atom": 3.38, "band_gap_eV": 0.0, "states_at_fermi_level_per_eV_per_atom": 0.42, "unenhanced_sommerfeld_coefficient_mJ_per_K2_per_mol_of_atoms": 0.99, "density_g_per_cm3": 7.87, "volume_Å3_per_atom": 17.04, "magnetic_order": "none", "formation_energy_with_spin_orbit_eV_per_atom": -0.185, "band_gap_with_spin_orbit_eV": 0.0, "states_at_fermi_level_with_spin_orbit_per_eV_per_atom": 0.41, "dimensions_of_bonding": 3, "is_polar": false, "nearest_neighbours_Å": {"Mg–Ir": 2.63, "Mg–Ni": 2.73, "Ni–In": 2.82}, "neighbours": {"Mg": "2 Ir at 2.63 Å, 2 Ni at 2.73 Å, 6 In (2 at 2.99 and 4 at 3.01 Å) and 2 Mg at 3.12 Å [anticuboctahedron]", "Ni": "3 Mg at 2.73 Å, 6 In at 2.82 Å and 2 Ni at 3.12 Å", "Ir": "6 Mg at 2.63 Å, 3 In at 2.86 Å and 2 Ir at 3.12 Å", "In": "4 Ni at 2.82 Å, 1 Ir at 2.86 Å, 6 Mg (2 at 2.99 and 4 at 3.01 Å) and 2 In at 3.12 Å"}, "lowest_mixture_of_other_formulas": [{"formula": "Mg2IrIn", "space_group": "P6_3/mmc", "share_of_atoms": 0.444, "formation_energy_eV_per_atom": -0.379, "structure_is_from": "OQMD"}, {"formula": "MgNiIn", "space_group": "Fddd", "share_of_atoms": 0.333, "formation_energy_eV_per_atom": -0.218, "structure_is_from": "Alexandria"}, {"formula": "NiIn", "space_group": "P6/mmm", "share_of_atoms": 0.222, "formation_energy_eV_per_atom": -0.222, "structure_is_from": "the Materials Project"}], "energy_above_that_mixture_meV_per_atom": 104}, "notes_on_the_results": {"notes": ["No lower state came from starting with parallel or opposed spins."]}, "run_times": {"relaxation_and_ground_state": ["The learned potential PET-OMat, first guess at the structure, which DFT may not use (9 atoms): 9 s on 4 vCPUs (AMD EPYC).", "r²SCAN single point, 11 runs: from 11 s (9 atoms, 275 k-points, light settings) to 37 s (18 atoms, 150 k-points, spin-polarised, light settings) on 4 vCPUs (Intel Xeon), summing to 4.5 min.", "r²SCAN single point (18 atoms, 198 k-points, spin-polarised, light settings): 19 s on 16 vCPUs (AMD EPYC).", "r²SCAN relaxation (9 atoms, 300 k-points, 6 steps): 25 s on 4 vCPUs (Intel Xeon).", "r²SCAN single point with band energies (9 atoms, 351 k-points, bands at 152 k-points): 15 s on 16 vCPUs (Intel Xeon).", "r²SCAN single point with density of states (9 atoms, 144 k-points, 1,152-point k-mesh for the density of states): 22 s on 4 vCPUs (Intel Xeon).", "r²SCAN+SOC single point with density of states (9 atoms, 144 k-points, 1,152-point k-mesh for the density of states): 28 s on 16 vCPUs (Intel Xeon).", "Together these used 38 vCPU-minutes."]}}